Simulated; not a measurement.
{"material": "amorphous Sc₀.₉Zr₀.₁O₁.₅₅ on Si", "family": "amorphous insulators on silicon, germanium and other cubic channels", "design": {"channel": "Si", "host": "Sc", "guest": "Zr", "share": 0.1, "nitrogen": 0}, "what": "one periodic stack of amorphous Sc₀.₉Zr₀.₁O₁.₅₅ and Si(001), with two interfaces", "formula": "Sc42Zr5O89Si88", "method": "A stack is periodic, with two abrupt interfaces on Si(001), and has no native oxide, interlayer, hydrogen or fixed charge. The insulator has just enough extra anions to take the electrons of the faces' cut bonds. The insulator was melted and quenched between the faces by the learned potential PET-MAD, with every mass set to 25 u, under restraints that keep the channel whole, its back bonds free of anions, the anions apart and the film unpolarised. Then r²SCAN relaxed it for up to about eight steps at one k-point, with the channel's inner planes held, and lined up the two sides by the potentials at their atoms. The insulator's edges are medians over 6 cells of the glass alone, which PET-MAD quenched and r²SCAN relaxed. They are from PBE0 with 1/ε∞ of exact exchange, in one snapshot of PET-MAD's zero-point and 300 K vibrations. The channel's edges are HSE06's at r²SCAN's lattice, with the valence edge raised as spin–orbit coupling raises r²SCAN's. The code is our DFT code, but for the channel's lattice and spin–orbit shift and the glass's ε∞, which are VASP's.", "check_against_measurements": {"summary": "This method failed its check, against internal photoemission from one group on 12 channels and photoemission from seven groups on silicon. Between channels, a change in the insulator's conduction edge over the channel's valence edge was 0.68 eV off (root mean square), where 0.5 was allowed and predicting no change gives 0.70. A change of insulator was 0.69 eV off for electrons, against 0.64, and 0.87 for holes, against 0.92. Without silica, both were about twice as far off as predicting no change. Against internal photoemission, the conduction edges of insulators other than silica lay 0.5 eV too low on silicon, on average, and 0.5 eV too high on germanium. Barriers for holes were 0.7 eV too high on average, and Al₂O₃'s and HfO₂'s on silicon 0.9 to 2.3 eV too high. Nine of the alloy channels weren't compared, SiGe among them. The channel's gap, which the barrier for electrons subtracts, is unchecked, as are the density, the permittivity and the bonds.", "properties": {}}, "caveats": ["The potential feels no long-range field, and it sets where the ions near the interface end up, and so the interface's dipole. Melting eight pairs again in r²SCAN moved their mean barriers by up to 0.7 eV, and the standard errors leave that out.", "A stack has a gap if r²SCAN gives it over 0.3 eV at its one k-point. The others are averaged in, and the mean is unsound if they are the majority.", "By our own rule, a cell is partly crystallised if its cations' strongest Bragg peak is over half a perfect crystal's. Glassy ones have 0.15 to 0.4 of it, and some lie between.", "The hybrid's gaps of these glasses can miss those of real films by about 2 eV either way. Silica's is 9.9 eV against a measured 8.9 (Afanas'ev and Stesmans, 2000)."], "against_photoemission": "This very pair wasn't compared. In the check's Sc₂O₃ on Si, the insulator's conduction edge over the channel's valence edge is 0.33 eV below one group's measured value, and the barrier for holes is 0.51 eV above what follows from that group's gap of the insulator. This design may miss by another amount.", "this_stack": {"electron_barrier_ev": 1.915, "hole_barrier_ev": 2.792, "r2scan_gap_at_one_k_point_ev": 1.155}, "mean_of_all_stacks": {"electron_barrier_ev": 1.635, "hole_barrier_ev": 3.072, "percent_with_a_gap": 100.0}, "partly_crystallised": false, "strongest_bragg_peak_of_the_cations": 0.46, "mean_atom_of_the_channel_faces": {"bonds_to_insulator_anions": 2.0, "bonds_to_insulator_cations": 0.0, "bonds_along_the_face": 0.0, "share_with_under_four_bonds": 0.0}, "largest_force_left_ev_angstrom": 0.046, "quench_ps": 14.1, "structure_from_learned_potential": {"lattice_angstrom": [[10.88, 0.0, 0.0], [0.0, 10.88, 0.0], [0.0, 0.0, 30.368]], "sites_fractional": [["Si", 0.9831, 0.9666, 0.4516], ["Si", 0.2735, 0.2596, 0.4479], ["Si", 0.0121, 0.5249, 0.4497], ["Si", 0.2318, 0.719, 0.4512], ["Si", 0.5332, 0.0125, 0.4489], ["Si", 0.7381, 0.2235, 0.4502], ["Si", 0.4732, 0.4714, 0.4459], ["Si", 0.7714, 0.7664, 0.4415], ["Si", 0.123, 0.3726, 0.4073], ["Si", 0.3837, 0.1196, 0.4048], ["Si", 0.1316, 0.8708, 0.4067], ["Si", 0.3726, 0.6197, 0.4017], ["Si", 0.6297, 0.3701, 0.4061], ["Si", 0.8817, 0.118, 0.4058], ["Si", 0.6295, 0.8768, 0.3994], ["Si", 0.8801, 0.6236, 0.4001], ["Si", 0.0006, 0.2495, 0.3605], ["Si", 0.2525, 0.9986, 0.3605], ["Si", 0.0047, 0.7532, 0.3581], ["Si", 0.2436, 0.4956, 0.3584], ["Si", 0.5029, 0.249, 0.3591], ["Si", 0.7549, 0.0039, 0.3572], ["Si", 0.4987, 0.749, 0.3581], ["Si", 0.749, 0.4976, 0.3591], ["Si", 0.125, 0.125, 0.3135], ["Si", 0.375, 0.375, 0.3135], ["Si", 0.125, 0.625, 0.3135], ["Si", 0.375, 0.875, 0.3135], ["Si", 0.625, 0.125, 0.3135], ["Si", 0.875, 0.375, 0.3135], ["Si", 0.625, 0.625, 0.3135], ["Si", 0.875, 0.875, 0.3135], ["Si", 0.0, 0.0, 0.2687], ["Si", 0.25, 0.25, 0.2687], ["Si", 0.0, 0.5, 0.2687], ["Si", 0.25, 0.75, 0.2687], ["Si", 0.5, 0.0, 0.2687], ["Si", 0.75, 0.25, 0.2687], ["Si", 0.5, 0.5, 0.2687], ["Si", 0.75, 0.75, 0.2687], ["Si", 0.125, 0.375, 0.2239], ["Si", 0.375, 0.125, 0.2239], ["Si", 0.125, 0.875, 0.2239], ["Si", 0.375, 0.625, 0.2239], ["Si", 0.625, 0.375, 0.2239], ["Si", 0.875, 0.125, 0.2239], ["Si", 0.625, 0.875, 0.2239], ["Si", 0.875, 0.625, 0.2239], ["Si", 0.0, 0.25, 0.1791], ["Si", 0.25, 0.0, 0.1791], ["Si", 0.0, 0.75, 0.1791], ["Si", 0.25, 0.5, 0.1791], ["Si", 0.5, 0.25, 0.1791], ["Si", 0.75, 0.0, 0.1791], ["Si", 0.5, 0.75, 0.1791], ["Si", 0.75, 0.5, 0.1791], ["Si", 0.125, 0.125, 0.1343], ["Si", 0.375, 0.375, 0.1343], ["Si", 0.125, 0.625, 0.1343], ["Si", 0.375, 0.875, 0.1343], ["Si", 0.625, 0.125, 0.1343], ["Si", 0.875, 0.375, 0.1343], ["Si", 0.625, 0.625, 0.1343], ["Si", 0.875, 0.875, 0.1343], ["Si", 0.9991, 0.0013, 0.0883], ["Si", 0.2453, 0.2558, 0.0895], ["Si", 0.9977, 0.5013, 0.0871], ["Si", 0.2501, 0.7468, 0.0879], ["Si", 0.5025, 0.9996, 0.0898], ["Si", 0.7495, 0.2514, 0.0862], ["Si", 0.4989, 0.5002, 0.0889], ["Si", 0.7495, 0.7485, 0.09], ["Si", 0.1254, 0.3822, 0.0403], ["Si", 0.376, 0.1283, 0.0487], ["Si", 0.1204, 0.8683, 0.0438], ["Si", 0.3722, 0.619, 0.0416], ["Si", 0.6212, 0.3794, 0.0418], ["Si", 0.8784, 0.1275, 0.0399], ["Si", 0.6282, 0.8751, 0.0449], ["Si", 0.8657, 0.6223, 0.0427], ["Si", 0.0278, 0.2352, 0.995], ["Si", 0.2359, 0.0175, 0.0068], ["Si", 0.9775, 0.7578, 0.9984], ["Si", 0.2724, 0.4755, 0.9914], ["Si", 0.4769, 0.2651, 0.0009], ["Si", 0.7769, 0.9714, 0.9993], ["Si", 0.5145, 0.7357, 0.0019], ["Si", 0.7215, 0.5229, 0.9937], ["O", 0.9346, 0.1114, 0.5681], ["O", 0.1189, 0.539, 0.6687], ["O", 0.5429, 0.2441, 0.8635], ["O", 0.4618, 0.7785, 0.9544], ["Sc", 0.7551, 0.1347, 0.5484], ["Sc", 0.3912, 0.1238, 0.8488], ["Sc", 0.8106, 0.36, 0.6485], ["Sc", 0.7282, 0.6792, 0.5516], ["O", 0.5189, 0.0513, 0.803], ["O", 0.051, 0.33, 0.5523], ["O", 0.2578, 0.7428, 0.6385], ["Sc", 0.6672, 0.3918, 0.892], ["Zr", 0.4984, 0.7323, 0.4941], ["O", 0.0785, 0.7983, 0.5744], ["O", 0.9895, 0.7479, 0.7649], ["O", 0.1237, 0.6214, 0.4628], ["Sc", 0.2446, 0.7381, 0.572], ["Sc", 0.6362, 0.2033, 0.803], ["O", 0.5665, 0.1208, 0.5639], ["O", 0.2385, 0.5124, 0.9399], ["O", 0.1862, 0.7917, 0.8957], ["O", 0.1875, 0.1153, 0.59], ["O", 0.7863, 0.4812, 0.6958], ["O", 0.2526, 0.012, 0.8734], ["O", 0.2333, 0.563, 0.852], ["Sc", 0.6337, 0.4876, 0.7981], ["O", 0.3668, 0.3591, 0.9842], ["O", 0.462, 0.7473, 0.8682], ["O", 0.0307, 0.0032, 0.7866], ["O", 0.2102, 0.7907, 0.8058], ["Sc", 0.8403, 0.9153, 0.9042], ["O", 0.9359, 0.4953, 0.6053], ["O", 0.7154, 0.7841, 0.8895], ["O", 0.75, 0.9441, 0.5457], ["O", 0.5041, 0.9533, 0.7123], ["O", 0.4901, 0.9949, 0.8879], ["O", 0.1704, 0.5757, 0.5827], ["O", 0.0254, 0.0021, 0.5008], ["O", 0.8068, 0.5619, 0.7846], ["Zr", 0.0225, 0.6609, 0.6207], ["O", 0.97, 0.7492, 0.6782], ["O", 0.4662, 0.8202, 0.7871], ["Sc", 0.8801, 0.4045, 0.5449], ["O", 0.9856, 0.284, 0.6536], ["O", 0.561, 0.6043, 0.7547], ["O", 0.4683, 0.7141, 0.6829], ["O", 0.7493, 0.3477, 0.8253], ["Sc", 0.5839, 0.6596, 0.9091], ["O", 0.5351, 0.2, 0.959], ["O", 0.695, 0.7188, 0.4849], ["O", 0.7438, 0.0191, 0.859], ["O", 0.6428, 0.9316, 0.6311], ["O", 0.5046, 0.5475, 0.4904], ["Sc", 0.117, 0.4066, 0.6075], ["O", 0.8825, 0.8692, 0.9795], ["O", 0.2829, 0.2578, 0.885], ["O", 0.9271, 0.9594, 0.6273], ["Sc", 0.3806, 0.4199, 0.7605], ["O", 0.9307, 0.4987, 0.4923], ["O", 0.6765, 0.5648, 0.8588], ["O", 0.2842, 0.99, 0.9572], ["O", 0.9307, 0.8463, 0.8512], ["O", 0.2586, 0.8896, 0.7143], ["Sc", 0.4112, 0.3339, 0.6525], ["O", 0.7868, 0.1226, 0.7764], ["Zr", 0.3488, 0.4343, 0.8823], ["O", 0.9811, 0.2681, 0.7458], ["Sc", 0.819, 0.6846, 0.8375], ["Sc", 0.0955, 0.1597, 0.5349], ["Sc", 0.5819, 0.891, 0.8406], ["O", 0.7095, 0.5066, 0.5517], ["Sc", 0.1185, 0.1867, 0.7852], ["O", 0.1347, 0.1249, 0.9901], ["O", 0.5013, 0.9272, 0.4922], ["O", 0.0369, 0.0481, 0.697], ["Sc", 0.2929, 0.6209, 0.6902], ["Zr", 0.1055, 0.629, 0.7957], ["O", 0.3044, 0.7465, 0.4989], ["Sc", 0.5933, 0.376, 0.5769], ["Sc", 0.1775, 0.1222, 0.919], ["O", 0.759, 0.2919, 0.586], ["O", 0.8481, 0.7402, 0.5958], ["O", 0.7279, 0.009, 0.9509], ["Zr", 0.619, 0.0613, 0.6753], ["O", 0.3762, 0.3652, 0.4605], ["O", 0.8776, 0.8596, 0.4601], ["O", 0.4159, 0.3182, 0.5867], ["Sc", 0.8811, 0.6228, 0.7253], ["Sc", 0.1031, 0.3734, 0.7055], ["O", 0.7642, 0.243, 0.909], ["O", 0.5463, 0.7407, 0.5551], ["Sc", 0.8104, 0.8458, 0.6573], ["Sc", 0.5705, 0.9373, 0.568], ["Sc", 0.3747, 0.9652, 0.7625], ["O", 0.2268, 0.3207, 0.7534], ["O", 0.4361, 0.4843, 0.8227], ["Sc", 0.9107, 0.3866, 0.7927], ["O", 0.55, 0.3315, 0.766], ["Sc", 0.8761, 0.1301, 0.7185], ["Sc", 0.9287, 0.2163, 0.8877], ["O", 0.7225, 0.7117, 0.6971], ["O", 0.7186, 0.8229, 0.7956], ["Sc", 0.0359, 0.1086, 0.6321], ["O", 0.4097, 0.4752, 0.6962], ["O", 0.0172, 0.279, 0.8331], ["O", 0.2749, 0.592, 0.7582], ["O", 0.6354, 0.1163, 0.4644], ["Sc", 0.1138, 0.9076, 0.8468], ["O", 0.7513, 0.481, 0.9443], ["O", 0.2257, 0.1902, 0.4906], ["O", 0.2287, 0.3258, 0.6539], ["Sc", 0.3814, 0.13, 0.591], ["Sc", 0.9295, 0.9183, 0.5636], ["Sc", 0.3832, 0.8666, 0.6611], ["O", 0.5014, 0.4839, 0.9119], ["Sc", 0.8442, 0.963, 0.8034], ["Sc", 0.5999, 0.558, 0.6899], ["O", 0.7927, 0.2621, 0.4984], ["Sc", 0.6007, 0.7916, 0.7396], ["O", 0.7661, 0.9672, 0.7074], ["O", 0.6228, 0.6391, 0.9828], ["O", 0.743, 0.202, 0.6787], ["Sc", 0.0778, 0.8917, 0.7287], ["Sc", 0.3523, 0.872, 0.9098], ["O", 0.0253, 0.5025, 0.7543], ["O", 0.2796, 0.0971, 0.7931], ["Sc", 0.6237, 0.1186, 0.9108], ["O", 0.5948, 0.4265, 0.6387], ["O", 0.0114, 0.0502, 0.8951], ["O", 0.9909, 0.5996, 0.8497], ["O", 0.0254, 0.2669, 0.9421], ["O", 0.3964, 0.9372, 0.5968], ["O", 0.0213, 0.6822, 0.9563], ["Sc", 0.3751, 0.6745, 0.8129], ["O", 0.4584, 0.1511, 0.6535], ["Sc", 0.1154, 0.6297, 0.9035]]}, "structure_after_r2scan": {"lattice_angstrom": [[10.88, 0.0, 0.0], [0.0, 10.88, 0.0], [0.0, 0.0, 30.368]], "sites_fractional": [["Si", 0.9803, 0.9678, 0.4515], ["Si", 0.2741, 0.2577, 0.4492], ["Si", 0.0127, 0.5265, 0.4506], ["Si", 0.2323, 0.7193, 0.4522], ["Si", 0.5361, 0.0104, 0.4487], ["Si", 0.7371, 0.2236, 0.4504], ["Si", 0.4739, 0.4692, 0.4476], ["Si", 0.7724, 0.768, 0.4401], ["Si", 0.1231, 0.3717, 0.4089], ["Si", 0.3836, 0.1183, 0.4058], ["Si", 0.1315, 0.8713, 0.4078], ["Si", 0.3743, 0.6198, 0.4033], ["Si", 0.629, 0.3701, 0.4066], ["Si", 0.8807, 0.1191, 0.4059], ["Si", 0.6313, 0.8783, 0.3985], ["Si", 0.8813, 0.6232, 0.4003], ["Si", 0.0013, 0.2503, 0.3605], ["Si", 0.2524, 0.9986, 0.3606], ["Si", 0.0052, 0.7535, 0.3582], ["Si", 0.2439, 0.495, 0.3593], ["Si", 0.5022, 0.2482, 0.3594], ["Si", 0.7561, 0.0055, 0.3565], ["Si", 0.4988, 0.7488, 0.3583], ["Si", 0.7491, 0.4976, 0.3592], ["Si", 0.125, 0.125, 0.3135], ["Si", 0.375, 0.375, 0.3135], ["Si", 0.125, 0.625, 0.3135], ["Si", 0.375, 0.875, 0.3135], ["Si", 0.625, 0.125, 0.3135], ["Si", 0.875, 0.375, 0.3135], ["Si", 0.625, 0.625, 0.3135], ["Si", 0.875, 0.875, 0.3135], ["Si", 0.0, 0.0, 0.2687], ["Si", 0.25, 0.25, 0.2687], ["Si", 0.0, 0.5, 0.2687], ["Si", 0.25, 0.75, 0.2687], ["Si", 0.5, 0.0, 0.2687], ["Si", 0.75, 0.25, 0.2687], ["Si", 0.5, 0.5, 0.2687], ["Si", 0.75, 0.75, 0.2687], ["Si", 0.125, 0.375, 0.2239], ["Si", 0.375, 0.125, 0.2239], ["Si", 0.125, 0.875, 0.2239], ["Si", 0.375, 0.625, 0.2239], ["Si", 0.625, 0.375, 0.2239], ["Si", 0.875, 0.125, 0.2239], ["Si", 0.625, 0.875, 0.2239], ["Si", 0.875, 0.625, 0.2239], ["Si", 0.0, 0.25, 0.1791], ["Si", 0.25, 0.0, 0.1791], ["Si", 0.0, 0.75, 0.1791], ["Si", 0.25, 0.5, 0.1791], ["Si", 0.5, 0.25, 0.1791], ["Si", 0.75, 0.0, 0.1791], ["Si", 0.5, 0.75, 0.1791], ["Si", 0.75, 0.5, 0.1791], ["Si", 0.125, 0.125, 0.1343], ["Si", 0.375, 0.375, 0.1343], ["Si", 0.125, 0.625, 0.1343], ["Si", 0.375, 0.875, 0.1343], ["Si", 0.625, 0.125, 0.1343], ["Si", 0.875, 0.375, 0.1343], ["Si", 0.625, 0.625, 0.1343], ["Si", 0.875, 0.875, 0.1343], ["Si", 0.9984, 0.0018, 0.0884], ["Si", 0.2447, 0.257, 0.0897], ["Si", 0.9954, 0.5038, 0.0876], ["Si", 0.2479, 0.7487, 0.0882], ["Si", 0.5007, 0.0017, 0.0903], ["Si", 0.7473, 0.2536, 0.0868], ["Si", 0.4972, 0.5021, 0.089], ["Si", 0.7475, 0.7501, 0.0898], ["Si", 0.1232, 0.3857, 0.0413], ["Si", 0.3763, 0.131, 0.0487], ["Si", 0.1189, 0.8692, 0.0432], ["Si", 0.3691, 0.6219, 0.0419], ["Si", 0.6195, 0.3816, 0.0419], ["Si", 0.8755, 0.1297, 0.041], ["Si", 0.6248, 0.8783, 0.0451], ["Si", 0.8636, 0.6236, 0.0425], ["Si", 0.0257, 0.2374, 0.9975], ["Si", 0.2345, 0.0212, 0.008], ["Si", 0.9726, 0.7608, 0.9984], ["Si", 0.2683, 0.4797, 0.992], ["Si", 0.4737, 0.2704, 0.0009], ["Si", 0.7731, 0.9762, 0.0004], ["Si", 0.5112, 0.7389, 0.0026], ["Si", 0.7174, 0.5264, 0.994], ["O", 0.9277, 0.1219, 0.5701], ["O", 0.1205, 0.5412, 0.6659], ["O", 0.5416, 0.2528, 0.8636], ["O", 0.4577, 0.7831, 0.9553], ["Sc", 0.7479, 0.14, 0.5483], ["Sc", 0.3877, 0.1359, 0.8501], ["Sc", 0.7756, 0.3592, 0.6509], ["Sc", 0.7383, 0.6852, 0.5488], ["O", 0.5166, 0.0615, 0.8043], ["O", 0.055, 0.3348, 0.5528], ["O", 0.2253, 0.7674, 0.6434], ["Sc", 0.6607, 0.3991, 0.8915], ["Zr", 0.4986, 0.7255, 0.4942], ["O", 0.0819, 0.8079, 0.5699], ["O", 0.9785, 0.7672, 0.7621], ["O", 0.1245, 0.6218, 0.4646], ["Sc", 0.2542, 0.7697, 0.5731], ["Sc", 0.632, 0.2141, 0.8019], ["O", 0.5553, 0.1168, 0.5625], ["O", 0.2318, 0.5201, 0.9407], ["O", 0.1816, 0.7982, 0.8966], ["O", 0.1823, 0.1114, 0.5895], ["O", 0.763, 0.495, 0.6939], ["O", 0.2501, 0.0212, 0.8744], ["O", 0.2233, 0.5749, 0.852], ["Sc", 0.6212, 0.4972, 0.7972], ["O", 0.3624, 0.3636, 0.9845], ["O", 0.4537, 0.7561, 0.8687], ["O", 0.0301, 0.0186, 0.7926], ["O", 0.1954, 0.8035, 0.8057], ["Sc", 0.8343, 0.9175, 0.9052], ["O", 0.9591, 0.5137, 0.5988], ["O", 0.7062, 0.7915, 0.8896], ["O", 0.7486, 0.9511, 0.5458], ["O", 0.5029, 0.9568, 0.7127], ["O", 0.4866, 0.0032, 0.8887], ["O", 0.2039, 0.5958, 0.584], ["O", 0.0188, 0.0094, 0.5008], ["O", 0.7917, 0.5764, 0.7835], ["Zr", 0.0313, 0.679, 0.6193], ["O", 0.9498, 0.7381, 0.6751], ["O", 0.4544, 0.8329, 0.7886], ["Sc", 0.8832, 0.4095, 0.5466], ["O", 0.9455, 0.2762, 0.6623], ["O", 0.5453, 0.6113, 0.7526], ["O", 0.4479, 0.7217, 0.68], ["O", 0.7422, 0.3601, 0.8237], ["Sc", 0.5751, 0.667, 0.9093], ["O", 0.5323, 0.2092, 0.9582], ["O", 0.6936, 0.7154, 0.4825], ["O", 0.7408, 0.0238, 0.8601], ["O", 0.6401, 0.9358, 0.6287], ["O", 0.5079, 0.5385, 0.4938], ["Sc", 0.1369, 0.432, 0.601], ["O", 0.877, 0.8733, 0.9809], ["O", 0.2795, 0.2679, 0.8862], ["O", 0.9409, 0.9616, 0.6282], ["Sc", 0.3686, 0.4323, 0.7595], ["O", 0.9291, 0.5029, 0.4933], ["O", 0.6671, 0.5729, 0.8586], ["O", 0.2823, 0.9974, 0.9579], ["O", 0.9252, 0.849, 0.8525], ["O", 0.2561, 0.9195, 0.7175], ["Sc", 0.3925, 0.3289, 0.652], ["O", 0.7792, 0.1252, 0.776], ["Zr", 0.34, 0.4459, 0.8824], ["O", 0.9687, 0.2841, 0.751], ["Sc", 0.8074, 0.6922, 0.8369], ["Sc", 0.0916, 0.1632, 0.5352], ["Sc", 0.5751, 0.8998, 0.8413], ["O", 0.7143, 0.5144, 0.5559], ["Sc", 0.1107, 0.2042, 0.7874], ["O", 0.1329, 0.1284, 0.9919], ["O", 0.5041, 0.9219, 0.4913], ["O", 0.031, 0.0657, 0.7015], ["Sc", 0.2785, 0.6271, 0.6882], ["Zr", 0.0922, 0.6457, 0.7921], ["O", 0.3059, 0.7514, 0.4993], ["Sc", 0.5821, 0.391, 0.5752], ["Sc", 0.1759, 0.1302, 0.9206], ["O", 0.7418, 0.2971, 0.5866], ["O", 0.8529, 0.7551, 0.5926], ["O", 0.7258, 0.0165, 0.9518], ["Zr", 0.6115, 0.0626, 0.674], ["O", 0.3752, 0.3646, 0.4621], ["O", 0.8766, 0.8597, 0.4614], ["O", 0.4032, 0.3193, 0.5869], ["Sc", 0.8632, 0.6326, 0.7226], ["Sc", 0.0845, 0.3793, 0.7033], ["O", 0.761, 0.251, 0.9076], ["O", 0.5538, 0.7393, 0.5543], ["Sc", 0.808, 0.8539, 0.6548], ["Sc", 0.5688, 0.9346, 0.5663], ["Sc", 0.3767, 0.987, 0.7633], ["O", 0.2126, 0.3357, 0.7516], ["O", 0.4247, 0.498, 0.8223], ["Sc", 0.9082, 0.4101, 0.7971], ["O", 0.5368, 0.3417, 0.7673], ["Sc", 0.8668, 0.1528, 0.7166], ["Sc", 0.9273, 0.2226, 0.8894], ["O", 0.7055, 0.7273, 0.696], ["O", 0.71, 0.8326, 0.7956], ["Sc", 0.0329, 0.1202, 0.6336], ["O", 0.3946, 0.4776, 0.6942], ["O", 0.014, 0.2952, 0.8366], ["O", 0.263, 0.6063, 0.7573], ["O", 0.6354, 0.1161, 0.4657], ["Sc", 0.1062, 0.9195, 0.8504], ["O", 0.7459, 0.4851, 0.9444], ["O", 0.2301, 0.1902, 0.4933], ["O", 0.2054, 0.3192, 0.6515], ["Sc", 0.3752, 0.129, 0.5875], ["Sc", 0.9314, 0.9273, 0.5632], ["Sc", 0.3655, 0.8794, 0.6625], ["O", 0.4936, 0.4918, 0.9116], ["Sc", 0.8388, 0.972, 0.8042], ["Sc", 0.5811, 0.5706, 0.6869], ["O", 0.7913, 0.2648, 0.4986], ["Sc", 0.5891, 0.7958, 0.7413], ["O", 0.7684, 0.9858, 0.7015], ["O", 0.6189, 0.6427, 0.9833], ["O", 0.7073, 0.2186, 0.6847], ["Sc", 0.0802, 0.9186, 0.736], ["Sc", 0.3487, 0.8797, 0.9107], ["O", 0.0105, 0.5191, 0.7506], ["O", 0.2787, 0.1192, 0.7944], ["Sc", 0.6222, 0.1256, 0.9111], ["O", 0.5784, 0.4325, 0.6375], ["O", 0.01, 0.0555, 0.8963], ["O", 0.9792, 0.5981, 0.8449], ["O", 0.0218, 0.2703, 0.9446], ["O", 0.3847, 0.924, 0.594], ["O", 0.0097, 0.6898, 0.9543], ["Sc", 0.3595, 0.6873, 0.8137], ["O", 0.4401, 0.144, 0.6514], ["Sc", 0.107, 0.6365, 0.9022]]}, "definitions": "The barrier for holes is the channel's valence edge less the insulator's, and that for electrons is the insulator's conduction edge less the channel's. By our own rule, the glass's valence edge passes over one filled level for every 20 anions, which in oxides usually puts it 0.2 to 0.7 eV under the highest, and with nitrogen can put it further. Its conduction edge passes over up to as many empty levels that are spread over fewer than ten atoms.", "run_times": ["r²SCAN and HSE06 on the channel's crystal in our DFT code (8 atoms): 26 s on 16 vCPUs (Intel Xeon).", "melt, quench and vibrations of the glass with PET-MAD, 6 runs (102 atoms): 2,577 to 2,705 s each on 4 vCPUs (AMD EPYC).", "r²SCAN relaxation of the glass in our DFT code, 6 runs (102 atoms): 102 to 229 s each on 16 vCPUs (AMD EPYC, Intel Xeon).", "levels of the glass in our DFT code, once with HSE06 and twice with dielectric-dependent PBE0, 6 runs (102 atoms): 208 to 728 s each on 16 vCPUs (AMD EPYC, Intel Xeon).", "melt and quench of the insulator on the channel with PET-MAD, 10 runs (224 atoms): 572 to 1,196 s each on 16 vCPUs (AMD EPYC, Intel Xeon).", "r²SCAN relaxation of the stack in our DFT code, 10 runs (224 atoms): 102 to 228 s each on 16 vCPUs (AMD EPYC, Intel Xeon)."]}